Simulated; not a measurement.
{"formula": "BiIrS2", "space_group": "R-3m", "property": "optical response and colour of a metal", "method": {"name": "r²SCAN", "program": "dft", "known_error": "In our tests on 21 metals, its reflectance near 633 nm missed the measured one by 4 percentage points in the median, but by 19 to 28 in copper, TiN and AuAl₂, and in an earlier test by 38 in VN."}, "notes": ["The spectrum is that of independent particles, without local fields or spin–orbit coupling. The free electrons' damping isn't calculated, but taken as 0.1 eV. The transitions between bands are smeared by 0.1 eV, and their lifetimes, which would smooth peaks and dips, are left out.", "A reflectance is a flat surface's at normal incidence, and the colour is that of its mirror reflection in daylight. They and ε are means over polarisations. The film is free-standing and has that mean ε, and the sunlight is AM1.5G. The sphere is far smaller than the wavelength, and a value for a range is a mean over photon energy. The dip is the lowest clear local minimum from 390 to 750 nm, and its place is only rough.", "The lowest plasmon is taken as the first energy at which ε₁ rises through zero with an ε₂ under 2, or under 5 if that zero is sharp. The strongest peak of energy loss can lie far higher. Over 8 eV ε₁ often grazes zero, so the plasmon can be many eV wide, and another zero could have counted. Its energy hasn't been tested against measurement."], "structure": {"cell": {"a": 3.566, "c": 24.17}, "sites": [["Bi", "3a", 0, 0, 0], ["Ir", "3b", 0, 0, 0.5], ["S", "6c", 0, 0, 0.1181]], "relaxed_in": "r²SCAN", "starting_structure": "a calculated one from the Open Quantum Materials Database"}, "values": {"unscreened_plasma_energy_of_free_electrons_eV": 4.64, "least_unscreened_plasma_energy_over_polarisations_eV": 0.49, "polarisation_of_plasmon_and_onset": "across c", "lowest_plasmon_eV": 20.06, "interband_onset_eV": null, "reflectance_percent": {"450 nm": 40, "550 nm": 42, "633 nm": 40, "650 nm": 41}, "permittivity_at_633_nm": {"ε1": 7.3, "ε2": 13}, "dip_in_reflectance": {"wavelength_nm": 720, "reflectance_percent": 40}, "interband_ε2": {"0.5 eV": 9.5, "0.75 eV": 5.7, "1 eV": 4.6, "1.25 eV": 6.1, "1.5 eV": 10, "2 eV": 12, "3 eV": 12, "5 eV": 7.1}, "colour_CIELAB": {"L*": 71, "a*": -3, "b*": 1, "C*": 3}, "sunlight_absorbed_by_an_opaque_piece_percent": 51, "daylight_through_a_10_nm_film_percent": 32, "width_of_hyperbolic_range_eV": 0.95, "absorption_of_a_small_sphere_in_water_um2_per_um3": {"400 to 700 nm": 14, "700 to 1350 nm": 8.9}, "mean_interband_ε2_from_800_to_2500_nm": 6.5}, "ground_state": {"method": "r²SCAN", "program": "dft", "energy_above_hull_meV_per_atom": 39, "magnetic_order": "none"}, "notes_on_the_results": {"notes": ["The free electrons' plasma energy is 4.64 eV (5.7 across c and 0.5 along c). The plasmon is given for light polarised across c, where the crystal conducts best. That polarisation's ε₁ first rises through zero at 1.45 eV, but with an ε₂ of 7.9 that is too damped to count as a plasmon. The lowest zero that is sharp, or has little loss, is the plasmon at 20.06 eV.", "Up to 8 eV, the mean ε₂ of the transitions between bands has local peaks of 15 at 2.4 eV and 7.1 at 6.0 eV. For light polarised across c, the ε₂ of the transitions between bands is already over 1 at 0.3 eV, the lowest energy that is looked at, so no onset is given. A clear window, in which it stays under 1 just above the plasmon, is looked for only where the plasmon lies under 5 eV.", "At 633 nm, depending on the polarisation, it reflects 38% across c and 46% along c, a contrast of 8 points.", "Between 0.5 and 5 eV, a small sphere of it in water absorbs with its most prominent peak at 1.33 eV, where its cross-section for each volume is 15 μm² per μm³ and ε is −3.5 + 6.6i for the polarisation that absorbs most. By 5 eV that cross-section has risen further, to 64. The sphere's plasmon needs ε₁ near −3.5 and a small ε₂.", "From 0.3 eV, the lowest energy that is looked at, to 1.25 eV the crystal is hyperbolic: ε₁ is negative for one polarisation and positive for another, and in both larger in size than ε₂. The loss matters least at 0.64 eV, where ε is −66 + 21i across c and 19 + 2.8i along c. Its upper end is set by the negative ε₁, and just beyond it ε is −6.3 + 6.4i across c.", "The remaining notes are on the crystal's structure and ground state.", "Spin–orbit coupling takes the ground state's density of states at the Fermi level from 0.16 to 0.20 per eV per atom."]}, "run_times": {"this_property": ["r²SCAN single point with independent-particle optics (4 atoms, 722 k-points, 361-point k-mesh for the optics, 54 bands, k·p interpolation between the k-points): 36 s on 4 vCPUs (AMD EPYC)."]}}